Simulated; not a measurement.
{"series": "On bare monoclinic HfO₂(-111), one Hf atom takes one acac after another", "what_changes": "their number", "about": "These values are gathered from the members' own records, and the series may have further members that aren't given here. A pair of members is compared in the methods that have both. The methods disagree on it if two put it in opposite orders, each by more than any stated margin, and it's otherwise too close to tell if one is within that margin. Signs are counted likewise. A percentage is null where the mean size is within the margin. Agreement between methods doesn't show that they're right.", "quantities": [{"quantity": "the energy to take up the last ligand from its acid, in eV", "methods_and_checks": ["A model of a step in thermal atomic layer etching. Materials and reagents are varied systematically, so this pair needn't be a known or workable etch. Each value is the energy of its equation's right side less the left, so a large positive one is a very unfavourable step. What isn't in square brackets is a gas. Each gas is the one written molecule, though some would condense or form dimers, as those of Al and Ga do strongly. Plane-wave PAW DFT, with no zero-point terms. Learned potentials proposed the structures, r²SCAN+rVV10 converged them, and any other method is a single point on those. RPBE has no dispersion term, so can put a state that dispersion binds, as it does a large adsorbed molecule, far too high. This sort missed our check against whether acetylacetone etches oxide powders continuously, a little or not at all, which tests only an order. Over 9 cases, the energy of an atom's whole removal from one flat face in r²SCAN+rVV10 put 7 of 20 like pairs (35%) in the measured order, where the mark was 75% and chance gives 50%. So these energies alone don't tell which oxides an acid etches. No other acid was tested. Split afterwards, 4 of 6 pairs of one valence were right, but only 3 of the other 14. The likely reason is that these energies lack the entropy of the gas that is used up, and so favour a metal that takes more ligands. With two or more ligands on the atom, one search alone can miss a far lower form. "], "members": [{"member": "1", "note": "[surface] + Hacac → [Hf with 1 acac, 1 H]. acac is acetylacetonate.", "r²SCAN+rVV10": -2.87, "HSE06-D3(BJ)": -2.82, "rev-vdW-DF2": -2.39, "RPBE": -0.9, "ωB97M-V": -3.03}, {"member": "2", "note": "[Hf with 1 acac, 1 H] + Hacac → [Hf with 2 acac, 2 H]. With 2 acac, 1 of the surface's own O has changed site. That state's energy includes this, on which the methods can differ much. acac is acetylacetonate. By a learned potential, the surface with 2 acac on its Hf atom and 2 H on its O atoms is metastable by about 0.2 eV. Its own record lists a doubt.", "r²SCAN+rVV10": -2.3, "HSE06-D3(BJ)": -2.31, "rev-vdW-DF2": -1.9, "ωB97M-V": -2.45}, {"member": "3", "note": "[Hf with 2 acac, 2 H] + Hacac → [Hf with 3 acac, 3 H]. With 2 acac, 1 of the surface's own O has changed site. That state's energy includes this, on which the methods can differ much. With 3 acac, 1 proton lies under the surface, and no way there was calculated. So that state's energy isn't that of binding on top. acac is acetylacetonate. By a learned potential, the surface with 3 acac on its Hf atom and 3 H on its O atoms is metastable by about 1.5 eV. Its own record lists a doubt.", "r²SCAN+rVV10": -0.52, "HSE06-D3(BJ)": -0.35, "rev-vdW-DF2": -0.31, "RPBE": 1.07, "ωB97M-V": -0.58}, {"member": "4", "note": "[Hf with 3 acac, 3 H] + Hacac → [Hf with 4 acac, 4 H]. With 3 acac, 1 proton lies under the surface, and no way there was calculated. So that state's energy isn't that of binding on top. With 4 acac, 1 proton lies under the surface, and no way there was calculated. So that state's energy isn't that of binding on top. With 4 acac, the Hf atom has moved 4.2 Å from its site, and is already partly removed. acac is acetylacetonate. By a learned potential, the surface with 3 acac on its Hf atom and 3 H on its O atoms is metastable by about 1.5 eV. Its own record lists a doubt.", "r²SCAN+rVV10": -1.32, "HSE06-D3(BJ)": -1.37, "rev-vdW-DF2": -1.12, "ωB97M-V": -1.42}]}]}